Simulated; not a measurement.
{"formula": "MgCuAl3", "space_group": "P2_1/m", "property": "relaxed structure and formation energy", "method": {"name": "r²SCAN", "program": "dft", "known_error": "On alloys and other crystals with few anions or none in our tests, it missed measured formation enthalpies by 0.05 eV per atom and volumes by 1.5% on average. Its competing phases and elements may have used any of our builds. Put on one zero, their energies agreed within 0.13 meV per atom in nine of ten, but about one magnetic run in fifty ended in another state."}, "notes": ["A learned potential took the relaxation's first steps, and DFT finished it. No distortion of lower symmetry was looked for, except any that an order of spins or orbitals brings, so the crystal may be unstable against one.", "The hull is built from a list of measured and predicted phases of these elements, in the same method. Most of those were relaxed by a learned potential and then loosely by DFT, which in a few left the potential's cell as it was.", "In our tests the cohesive energies of 22 transition metals missed by 0.4 eV per atom on average, and a compound carries its elements' errors in proportion.", "The states at the Fermi level are averaged over about 0.1 eV.", "A label such as Al1 counts that element's sites, in the structure's order.", "The formation energy is relative to hcp Mg, fcc Cu and fcc Al."], "structure": {"cell": {"a": 6.848, "b": 3.057, "c": 8.041, "beta": 108}, "sites": [["Mg", "2e", 0.1532, 0.25, 0.1631], ["Cu", "2e", 0.4916, 0.25, 0.7501], ["Al", "2e", 0.0868, 0.25, 0.6487], ["Al", "2e", 0.6699, 0.25, 0.5051], ["Al", "2e", 0.6791, 0.25, 0.0786]], "relaxed_in": "r²SCAN", "before_relaxation": {"source": "a calculated one from the Alexandria database", "space_group": "P2_1/m", "cell": {"a": 6.924, "b": 3.158, "c": 7.975, "beta": 107.86}, "sites": [["Mg", "2e", 0.1553, 0.25, 0.1626], ["Cu", "2e", 0.4952, 0.25, 0.7499], ["Al", "2e", 0.0884, 0.25, 0.6479], ["Al", "2e", 0.6683, 0.25, 0.5031], ["Al", "2e", 0.6748, 0.25, 0.0816]]}}, "values": {"formation_energy_eV_per_atom": -0.079, "energy_above_hull_meV_per_atom": 75, "cohesive_energy_eV_per_atom": 3.36, "band_gap_eV": 0.0, "states_at_fermi_level_per_eV_per_atom": 0.31, "unenhanced_sommerfeld_coefficient_mJ_per_K2_per_mol_of_atoms": 0.73, "density_g_per_cm3": 3.5, "volume_Å3_per_atom": 16.01, "magnetic_order": "none", "dimensions_of_bonding": 3, "is_polar": false, "nearest_neighbours_Å": {"Cu–Al": 2.52, "Mg–Cu": 2.77}, "neighbours": {"Mg": "2 Cu at 2.77 Å, 7 Al at 2.97 to 3.10 Å and 4 Mg (2 at 3.06 and 2 at 3.20 Å)", "Cu": "7 Al at 2.52 to 2.64 Å, 2 Mg at 2.77 Å and 2 Cu at 3.06 Å", "Al1": "1 Cu at 2.64 Å, 9 Al at 2.73 to 3.06 Å and 2 Mg at 2.98 Å [cuboctahedron]", "Al2": "3 Cu (2 at 2.52 and 1 at 2.62 Å), 7 Al at 2.73 to 3.06 Å and 2 Mg at 2.99 Å", "Al3": "3 Cu (1 at 2.56 and 2 at 2.57 Å), 6 Al (2 at 2.75, 2 at 2.83 and 2 at 3.06 Å) and 3 Mg (2 at 2.97 and 1 at 3.10 Å)"}, "lowest_mixture_of_other_formulas": [{"formula": "MgCuAl2", "space_group": "Cmcm", "share_of_atoms": 0.8, "formation_energy_eV_per_atom": -0.192, "structure_is_from": "the Materials Project"}, {"formula": "Al", "share_of_atoms": 0.2}], "energy_above_that_mixture_meV_per_atom": 75}, "notes_on_the_results": {"notes": ["Another structure of this formula, one from Alexandria in space group Pnma, lies 34 meV per atom below the crystal. That structure has a formation energy of −0.113 eV per atom and 16.8 Å³ per atom, and is listed with 20 atoms in its primitive cell. On its own mesh of k-points, that structure's gap is zero in r²SCAN.", "No moments survive from a start with parallel spins."]}, "run_times": {"relaxation_and_ground_state": ["The learned potential PET-MAD, first guess at the structure, which DFT may not use (10 atoms): 10 s on 4 vCPUs (Intel Xeon).", "r²SCAN single point, 2 runs (10 atoms): 12 s (192 k-points, light settings) and 16 s (60 k-points, spin-polarised) on 4 vCPUs (Intel Xeon).", "r²SCAN single point, 2 runs (10 atoms): 9 s (192 k-points, spin-polarised, light settings) and 12 s (540 k-points) on 16 vCPUs (Intel Xeon).", "r²SCAN relaxation, 2 runs (10 atoms, 7 steps): 16 s (240 k-points) and 37 s (540 k-points) on 16 vCPUs (Intel Xeon).", "r²SCAN single point with band energies (10 atoms, 270 k-points, bands at 378 k-points): 14 s on 16 vCPUs (Intel Xeon).", "Together these used 26 vCPU-minutes."]}}